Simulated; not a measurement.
{"formula": "Ca2ZnGa2", "space_group": "C2/m", "property": "electric field gradients and quadrupole couplings", "method": {"name": "r²SCAN", "program": "dft", "known_error": "In our tests on 74 crystals, 83 quadrupole couplings of various elements lay typically 10% from the measured ones, and within 25% four times in five, though small ones can be far off."}, "notes": ["The gradients are for atoms at rest. Vzz is the tensor's principal value of largest size. A coupling is the size of eQVzz/h, for the isotope's tabulated quadrupole moment Q (Stone, IAEA, INDC(NDS)-0833, 2021). A site's number counts its element's sites in the structure's order."], "caution": "Some of these results are doubtful; see the notes after them.", "values": {"sites": {"Ca1": {"Vzz_1e21_V_per_m2": 1.36, "asymmetry": 0.01, "isotope": "43Ca", "quadrupole_coupling_size_MHz": 1.34, "highest_NQR_line_MHz": 0.287}, "Ca2": {"Vzz_1e21_V_per_m2": 1.07, "asymmetry": 0.69, "isotope": "43Ca", "quadrupole_coupling_size_MHz": 1.06, "highest_NQR_line_MHz": 0.215}, "Zn": {"Vzz_1e21_V_per_m2": 4.02, "asymmetry": 0.09, "isotope": "67Zn", "quadrupole_coupling_size_MHz": 11.9, "highest_NQR_line_MHz": 3.55}, "Ga1": {"Vzz_1e21_V_per_m2": 5.26, "asymmetry": 0.72, "Vzz_axis": "towards a neighbouring Zn", "isotope": "69Ga", "quadrupole_coupling_size_MHz": 21.8, "highest_NQR_line_MHz": 11.8}, "Ga2": {"Vzz_1e21_V_per_m2": 1.51, "asymmetry": 0.13, "Vzz_axis": "along b", "isotope": "69Ga", "quadrupole_coupling_size_MHz": 6.25, "highest_NQR_line_MHz": 3.13}}}, "structure": {"cell": {"a": 10.832, "b": 4.426, "c": 10.829, "beta": 118.22}, "sites": [["Ca", "4i", 0.0149, 0, 0.3339], ["Ca", "4i", 0.1917, 0, 0.1072], ["Zn", "4i", 0.2748, 0, 0.6498], ["Ga", "4i", 0.3595, 0, 0.4378], ["Ga", "4i", 0.4879, 0, 0.1147]], "relaxed_in": "r²SCAN", "starting_structure": "a calculated one from the Alexandria database"}, "ground_state": {"method": "r²SCAN", "program": "dft", "energy_above_hull_meV_per_atom": 20, "magnetic_order": "none"}, "notes_on_the_results": {"notes": ["By Löwdin's projections, Ga1's p orbital along the axis of Vzz holds 0.88 electrons, and the two across it 0.98 each on average; Ga2's p orbital along the axis of Vzz holds 0.92 electrons, and the two across it 0.92 each on average. These counts move charge from anions to cations, so they compare only between sites with like neighbours, and to about 0.03 electron. In our tests an imbalance of under 0.2 electron followed the gradient poorly.", "At Ca1, Ca2 and Zn, a coarser mesh of k-points may change the gradient by up to a quarter, or by 0.04 × 10²¹ V/m² where it is small."]}, "run_times": {"this_property": ["r²SCAN single point with electric field gradients, 2 runs (10 atoms): 26 s (960 k-points) and 45 s (1,920 k-points) on 16 vCPUs (AMD EPYC).", "r²SCAN single point (10 atoms, 450 k-points): 18 s on 16 vCPUs (AMD EPYC).", "Together these used 24 vCPU-minutes."]}}